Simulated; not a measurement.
{"formula": "Gd2O2(CO3)", "space_group": "Cmcm", "property": "relaxed structure and formation energy", "method": {"name": "r²SCAN", "program": "dft", "known_error": "On oxides and halides in our tests, it missed measured formation enthalpies by 0.07 eV per atom and volumes by 1% on average. Its competing phases and elements may have used any of our builds. Put on one zero, their energies agreed within 0.13 meV per atom in nine of ten, but about one magnetic run in fifty ended in another state."}, "notes": ["A learned potential took the relaxation's first steps, and DFT finished it. No distortion of lower symmetry was looked for, except any that an order of spins or orbitals brings, so the crystal may be unstable against one.", "The hull is built from a list of measured and predicted phases of these elements, in the same method. Most of those were relaxed by a learned potential and then loosely by DFT, which in a few left the potential's cell as it was.", "A label such as O1 counts that element's sites, in the structure's order.", "The gap in r²SCAN is typically 20 to 30% too narrow, by our tests.", "r²SCAN can choose the wrong magnetic order, or give one to a crystal that really has none."], "values": {"formation_energy_eV_per_atom": -2.99, "energy_above_hull_meV_per_atom": 0, "cohesive_energy_eV_per_atom": 6.72, "band_gap_eV": 4.44, "gap_is_direct": true, "least_direct_gap_eV": 4.44, "density_g_per_cm3": 6.67, "volume_Å3_per_atom": 12.66, "magnetic_order": "antiferromagnetic", "kind_of_order_is_decided_in_this_method": true, "net_moment_μB_per_formula_unit": 0.0, "dimensions_of_bonding": 3, "is_polar": false, "nearest_neighbours_Å": {"C–O": 1.27, "Gd–O": 2.32}, "neighbours": {"Gd": "8 O at 2.32 to 2.73 Å [GdO₈ cube]", "C": "3 O (1 at 1.27 and 2 at 1.29 Å)", "O1": "1 C at 1.27 Å and 2 Gd at 2.45 Å", "O2": "4 Gd (3 at 2.32 and 1 at 2.34 Å)", "O3": "1 C at 1.29 Å and 3 Gd (2 at 2.51 and 1 at 2.73 Å)"}, "shortest_distances_of_other_pairs_Å": {"Gd–C": 3.0, "Gd–Gd": 3.65}, "lowest_mixture_of_other_formulas": [{"formula": "Gd2(CO3)3", "space_group": "I2_13", "share_of_atoms": 0.583, "formation_energy_eV_per_atom": -2.402, "structure_is_by_analogy": true}, {"formula": "Gd2O3", "space_group": "Ia-3", "share_of_atoms": 0.417, "formation_energy_eV_per_atom": -3.722, "structure_is_from": "the Materials Project"}], "energy_above_that_mixture_meV_per_atom": -38}, "structure": {"cell": {"a": 3.826, "b": 6.915, "c": 15.305}, "sites": [["Gd", "8f", 0, 0.1651, 0.0939], ["C", "4c", 0, 0.428, 0.25], ["O", "4c", 0, 0.2444, 0.25], ["O", "8f", 0, 0.1638, 0.5574], ["O", "8f", 0, 0.4843, 0.6757]], "relaxed_in": "r²SCAN", "before_relaxation": {"source": "a calculated one, made by putting other elements into a structure from the Materials Project or the Crystallography Open Database and relaxing it with the learned potential PET-OMat", "space_group": "Cmcm", "cell": {"a": 3.869, "b": 6.949, "c": 15.402}, "sites": [["Gd", "8f", 0, 0.1657, 0.0934], ["C", "4c", 0, 0.428, 0.25], ["O", "4c", 0, 0.2434, 0.25], ["O", "8f", 0, 0.1639, 0.5571], ["O", "8f", 0, 0.4843, 0.6753]]}}, "notes_on_the_results": {"notes": ["Through its 8 O, Gd shares edges with 9 Gd and 1 C, and corners with 1 Gd and 2 C. Through its 3 O, C shares edges with 2 Gd, and corners with 4 Gd.", "The formation energy is relative to ferromagnetic hcp Gd, graphite and O₂ molecules.", "Another structure of this formula, one built by analogy with a form of Dy₂CO₅, in space group Ama2, lies 2 meV per atom above the crystal, which counts as a tie, and has nearly the same volume.", "The relaxed crystal is itself among the listed phases, one built by analogy with a form of Dy₂CO₅.", "The band gap is direct, at a point near k = (0.29, 1, 0). Here k is in the reciprocal axes of the conventional cell."]}, "run_times": {"relaxation_and_ground_state": ["The learned potential PET-OMat, first guess at the structure, which DFT may not use (16 atoms): 10 s on 4 vCPUs (AMD EPYC).", "r²SCAN single point (16 atoms, 48 k-points, spin-polarised): 3 s on one H100 GPU.", "r²SCAN single point, 11 runs (spin-polarised): from 14 s (16 atoms, 48 k-points, light settings) to 71 s (16 atoms, 200 k-points) on 4 vCPUs (AMD EPYC), summing to 4.3 min.", "r²SCAN single point, 6 runs (spin-polarised): from 11 s (32 atoms, 36 k-points, light settings) to 23 s (16 atoms, 200 k-points) on 16 vCPUs (AMD EPYC), summing to 86 s.", "r²SCAN relaxation (16 atoms, 48 k-points, spin-polarised, 5 steps): 26 s on 4 vCPUs (AMD EPYC).", "r²SCAN single point with band energies (16 atoms, 200 k-points, bands at 90 k-points, spin-polarised): 39 s on 16 vCPUs (AMD EPYC).", "r²SCAN single point with band energies (16 atoms, 200 k-points, bands at 21 k-points, spin-polarised): 1.7 min on 4 vCPUs (Intel Xeon Platinum 8175M).", "Together these used 60 vCPU-minutes and 3 s of an H100."]}}